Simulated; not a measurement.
{"formula": "LaAlUO6", "space_group": "P-31c", "property": "electric field gradients and quadrupole couplings", "method": {"name": "r²SCAN", "program": "dft", "known_error": "In our tests on 74 crystals, 83 quadrupole couplings of various elements lay typically 10% from the measured ones, and within 25% four times in five, though small ones can be far off."}, "notes": ["The gradients are for atoms at rest. Vzz is the tensor's principal value of largest size. A coupling is the size of eQVzz/h, for the isotope's tabulated quadrupole moment Q (Stone, IAEA, INDC(NDS)-0833, 2021). The gradients are calculated with harder PAW data than usual, which can change the gradients at elements other than U by about a tenth.", "Spin–orbit coupling is left out, which can move the gradients at and beside U. In our tests it moved some heavy elements' by next to nothing, and Bi's in Bi₂Se₃ by over half.", "The remaining notes are on the crystal's structure and ground state.", "Where empty 5f levels set the gap, that in r²SCAN can be far narrower than a hybrid functional's, and we haven't tested it against measurement.", "With spin–orbit coupling a gap in r²SCAN is usually too narrow, so it needn't be nearer the real one than the gap without."], "values": {"sites": {"La": {"Vzz_1e21_V_per_m2": -7.68, "asymmetry": 0.0, "isotope": "139La", "quadrupole_coupling_size_MHz": 38.3, "highest_NQR_line_MHz": 8.2}, "Al": {"Vzz_1e21_V_per_m2": -0.104, "asymmetry": 0.0, "isotope": "27Al", "quadrupole_coupling_size_MHz": 0.368, "highest_NQR_line_MHz": 0.111}, "U": {"Vzz_1e21_V_per_m2": 39.9, "asymmetry": 0.0, "Vzz_axis": "along c"}, "O": {"Vzz_1e21_V_per_m2": -1.49, "asymmetry": 0.68, "isotope": "17O", "quadrupole_coupling_size_MHz": 0.923, "highest_NQR_line_MHz": 0.257}}}, "structure": {"cell": {"a": 5.296, "c": 10.363}, "sites": [["La", "2b", 0, 0, 0], ["Al", "2c", "1/3", "2/3", 0.25], ["U", "2d", "2/3", "1/3", 0.25], ["O", "12i", 0.022, 0.3769, 0.1457]], "relaxed_in": "r²SCAN", "starting_structure": "a calculated one from the Alexandria database"}, "ground_state": {"method": "r²SCAN", "program": "dft", "energy_above_hull_meV_per_atom": 79, "magnetic_order": "none"}, "run_times": {"this_property": ["r²SCAN single point with electric field gradients (18 atoms, 196 k-points, 800 eV cutoff): 62 s on 4 vCPUs (Intel Xeon)."]}}